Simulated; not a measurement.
{"formula": "LaAuSn2", "space_group": "P2_1/m", "property": "relaxed structure and formation energy", "method": {"name": "r²SCAN", "program": "dft", "known_error": "On alloys and other crystals with few anions or none in our tests, it missed measured formation enthalpies by 0.05 eV per atom and volumes by 1.5% on average. Its competing phases and elements may have used any of our builds. Put on one zero, their energies agreed within 0.13 meV per atom in nine of ten, but about one magnetic run in fifty ended in another state."}, "notes": ["A learned potential took the relaxation's first steps, and DFT finished it. No distortion of lower symmetry was looked for, except any that an order of spins or orbitals brings, so the crystal may be unstable against one.", "The values with spin–orbit coupling rest on a further run, with no atom moved. All the others leave it out.", "The hull is built from a list of measured and predicted phases of these elements, in the same method. Most of those were relaxed by a learned potential and then loosely by DFT, which in a few left the potential's cell as it was.", "In our tests the cohesive energies of 22 transition metals missed by 0.4 eV per atom on average, and a compound carries its elements' errors in proportion.", "The states at the Fermi level are averaged over about 0.1 eV.", "A label such as Sn1 counts that element's sites, in the structure's order.", "The formation energy is relative to double hcp La, fcc Au and grey Sn.", "Our list of phases has no other structure of this formula, so none was compared.", "r²SCAN puts grey tin, the reference for Sn, about 0.1 eV per atom too far below white tin, the metal (against the real difference in Mehl et al., arXiv:2010.07168). So a metal's formation energy can be about 0.1 eV too high for each Sn atom, as our fit to measured intermetallics also finds, with a wide scatter. That changes its energy above the hull only where elemental Sn is a competing phase."], "values": {"formation_energy_eV_per_atom": -0.705, "energy_above_hull_meV_per_atom": 12, "cohesive_energy_eV_per_atom": 4.17, "band_gap_eV": 0.0, "states_at_fermi_level_per_eV_per_atom": 0.19, "unenhanced_sommerfeld_coefficient_mJ_per_K2_per_mol_of_atoms": 0.44, "density_g_per_cm3": 8.93, "volume_Å3_per_atom": 26.66, "magnetic_order": "none", "formation_energy_with_spin_orbit_eV_per_atom": -0.714, "band_gap_with_spin_orbit_eV": 0.0, "states_at_fermi_level_with_spin_orbit_per_eV_per_atom": 0.19, "dimensions_of_bonding": 3, "is_polar": false, "nearest_neighbours_Å": {"Au–Sn": 2.69, "La–Au": 3.2}, "neighbours": {"La": "4 Au (2 at 3.20 and 2 at 3.75 Å) and 7 Sn at 3.28 to 3.71 Å [2 more Sn at 3.92 Å]", "Au": "5 Sn at 2.69 to 3.19 Å and 4 La (2 at 3.20 and 2 at 3.75 Å)", "Sn1": "1 Au at 2.69 Å, 2 Sn at 2.90 Å and 3 La (1 at 3.28 and 2 at 3.32 Å) [2 more La at 3.92 Å]", "Sn2": "4 Au (1 at 2.73, 2 at 2.90 and 1 at 3.19 Å), 2 Sn at 3.07 Å and 4 La (1 at 3.41, 1 at 3.69 and 2 at 3.71 Å) [2 more Sn at 3.55 Å]"}, "lowest_mixture_of_other_formulas": [{"formula": "LaAuSn", "space_group": "P6_3mc", "share_of_atoms": 0.75, "formation_energy_eV_per_atom": -0.956, "structure_is_from": "the Materials Project"}, {"formula": "Sn", "share_of_atoms": 0.25}], "energy_above_that_mixture_meV_per_atom": 12}, "structure": {"cell": {"a": 4.657, "b": 4.653, "c": 10.055, "beta": 101.82}, "sites": [["La", "2e", 0.1147, 0.25, 0.2175], ["Au", "2e", 0.4264, 0.25, 0.6738], ["Sn", "2e", 0.3523, 0.25, 0.9317], ["Sn", "2e", 0.7816, 0.25, 0.4893]], "relaxed_in": "r²SCAN", "before_relaxation": {"source": "a calculated one from the Alexandria database", "space_group": "P2_1/m", "cell": {"a": 4.62, "b": 4.705, "c": 10.117, "beta": 102.01}, "sites": [["La", "2e", 0.1152, 0.25, 0.2213], ["Au", "2e", 0.4093, 0.25, 0.6759], ["Sn", "2e", 0.3419, 0.25, 0.9356], ["Sn", "2e", 0.7766, 0.25, 0.4916]]}}, "notes_on_the_results": {"notes": ["The relaxed crystal is itself among the listed phases, one from Alexandria.", "No lower state came from starting with parallel spins.", "Its electrons could fill whole bands, but these overlap the next by at least 0.80 eV."]}, "run_times": {"relaxation_and_ground_state": ["The learned potential PET-MAD, first guess at the structure, which DFT may not use (8 atoms): 15 s on 4 vCPUs (AMD EPYC).", "r²SCAN single point, 4 runs (8 atoms): from 11 s (168 k-points, light settings) to 29 s (168 k-points, spin-polarised, light settings) on 4 vCPUs (AMD EPYC), summing to 80 s.", "r²SCAN single point (8 atoms, 420 k-points): 13 s on 16 vCPUs (AMD EPYC).", "r²SCAN relaxation (8 atoms, 180 k-points, 7 steps): 11 s on 16 vCPUs (AMD EPYC).", "r²SCAN single point with band energies (8 atoms, 210 k-points, bands at 306 k-points): 15 s on 16 vCPUs (AMD EPYC).", "r²SCAN single point with density of states (8 atoms, 96 k-points, 768-point k-mesh for the density of states): 10 s on 16 vCPUs (AMD EPYC).", "r²SCAN+SOC single point with density of states (8 atoms, 96 k-points, 768-point k-mesh for the density of states): 38 s on 16 vCPUs (AMD EPYC).", "Together these used 30 vCPU-minutes."]}}